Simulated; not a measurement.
{"formula": "PbMoF5", "space_group": "C2/c", "property": "magnetic ordering temperature, exchange couplings and magnons", "method": {"name": "r²SCAN+U (U = 2.7 eV on Mo) fit to collinear orders' energies, with a classical Monte Carlo", "program": "The DFT code and UppASD 6.0.2", "known_error": "On oxides and fluorides with a U it was mostly too low, and came within a quarter of the measured ordering temperature for 7 of 9 in our first test but only 1 of 11 in a second, where it gave 0.1 to 2 times the measured one, and it was far too high for a ferromagnetic iodide."}, "notes": ["These values belong to the calculated collinear order, which may well not be the real one, and another order would have others.", "The couplings are from the energies of collinear orders, with the relaxed crystal held. 16 runs were made, in cells of up to 28 atoms. The k-meshes have 24 to 45 points.", "The model leaves out anisotropy, which can hold a collinear order against a small gain.", "The Curie–Weiss temperature is much rougher than an ordering temperature, and can have the wrong sign where couplings compete.", "A coupling's neighbours are the number of such pairs that an atom of its first site has, on average.", "With the same couplings, quantum spins S would have mean-field and Curie–Weiss temperatures (S + 1)/S times as large as these classical ones.", "With a U the couplings and magnons may still be too strong. Classical spins order too low, which can hide that in the temperature.", "The values leave out spin–orbit coupling.", "The remaining notes are on the crystal's structure and ground state.", "The gap in r²SCAN+U may be too narrow, but a U on Mo or W can also open a gap in a crystal that is really a metal.", "r²SCAN+U can choose the wrong magnetic order, or give one to a crystal that really has none."], "caution": "Some of these results are doubtful; see the notes after them.", "values": {"neel_temperature_K": null, "mean_field_temperature_K": null, "curie_weiss_temperature_K": -25, "model_keeps_the_order": false, "magnon_bandwidth_meV": null, "mean_spins_with_what_they_induce_μB": {"Mo": 3.0}, "chief_couplings": [{"pair": "Mo–Mo", "distance_Å": 4.06, "neighbours": 2, "spins": "opposed", "J_meV": -3.51}, {"pair": "Mo–Mo", "distance_Å": 5.85, "neighbours": 2, "spins": "parallel", "J_meV": 0.07}, {"pair": "Mo–Mo", "distance_Å": 5.85, "neighbours": 2, "spins": "parallel", "J_meV": 0.02}, {"pair": "Mo–Mo", "distance_Å": 6.03, "neighbours": 4, "spins": "opposed", "J_meV": 0.04}, {"pair": "Mo–Mo", "distance_Å": 8.12, "neighbours": 2, "spins": "parallel", "J_meV": 0.06}, {"pair": "Mo–Mo", "distance_Å": 8.12, "neighbours": 4, "spins": "opposed", "J_meV": 0.04}]}, "structure": {"cell": {"a": 9.359, "b": 7.037, "c": 8.117, "beta": 112.21}, "sites": [["Pb", "4e", 0, 0.4696, 0.25], ["Mo", "4a", 0, 0, 0], ["F", "4e", 0, 0.0736, 0.25], ["F", "8f", 0.0238, 0.2902, 0.5498], ["F", "8f", 0.2331, 0.0354, 0.0989]], "relaxed_in": "r²SCAN+U (U = 2.7 eV on Mo)", "starting_structure": "a calculated one from the Alexandria database"}, "ground_state": {"method": "r²SCAN+U", "program": "dft", "energy_above_hull_meV_per_atom": 26, "magnetic_order": "antiferromagnetic"}, "notes_on_the_results": {"notes": ["They are fitted to E = −Σ J e·e over pairs of unit vectors, so a positive J favours parallel spins. There are 7 couplings, out to 8.1 Å, which take in those of longer bonds. Of the couplings, 1 is too small to tell from none, and taken as none. The fit has no separate term for one bond within that reach, at 8.07 Å, so its coupling is either missing or taken in by others. The fit misses the energies by 0.00 meV per spin, where those energies span 7.2 meV per spin. One of the orders lies 0.15 meV per spin below the calculated order.", "All of one atom's couplings add up to: Mo +6.98 meV. In such a sum each counts as positive where it favours this order. In the model, parallel spins lie 6.7 meV per spin above this order, with the structure held.", "Cooled in UppASD, the model ends in a spiral or canted state, 0.15 meV per spin below this order. That gain is 4.1% of the cooled state's energy. In that state the Mo–Mo pairs at 5.85 Å that are parallel in this order have a mean cosine of 0.00, and the Mo–Mo pairs at 8.12 Å that are opposed in this order have a mean cosine of +1.00.", "In a classical Monte Carlo (UppASD) the cooled state orders at 4.1 K, against 28 K in mean field. Since that state isn't the collinear order that was calculated, neither of its temperatures is given as a value. In one direction its order has next to no stiffness, since its layers or chains are hardly coupled or since couplings cancel, and a lone layer or chain of such spins never quite orders. So the Monte Carlo's figure is only an estimate: the temperature at which the order spreads across the finite sample that was simulated, or across one of its layers. Whether and where the real crystal orders would depend on its anisotropy and on quantum fluctuations, which are left out."]}, "run_times": {"this_property": ["r²SCAN+U single point, 15 runs (spin-polarised): from 7 s (14 atoms, 45 k-points) to 32 s (28 atoms, 24 k-points) on 16 vCPUs (Intel Xeon), summing to 4.3 min.", "r²SCAN+U single point (14 atoms, 45 k-points, spin-polarised): 23 s on 4 vCPUs (Intel Xeon).", "UppASD, classical Heisenberg Monte Carlo temperature scan with the model's ground state (2 spins and 16 couplings per cell, supercells of some thousands of spins): 37 s on 16 vCPUs (AMD EPYC).", "Together these used 81 vCPU-minutes."]}}